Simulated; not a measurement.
{"formula": "Cs2Mg3H8", "space_group": "C2/m", "property": "orbital make-up of the electronic states", "method": {"name": "r²SCAN, with Löwdin's projections of the states", "program": "our DFT code", "known_error": "In our tests on 61 crystals, our DFT code and VASP agreed within 0.05 eV on a centre and 1 point on a share nine times in ten, but another choice of orbitals often changes a share by 10 to 60% of itself, and typically moves a centre by 0.1 eV, or by 0.3 for an early metal's d and 0.7 for a metal's p."}, "notes": ["Our DFT code projects the states on free atoms' orbitals, made orthogonal by Löwdin's method, and our own script averages over energy, so counts and shares are approximate.", "A shell's centre is the mean energy of the middle 80% of its filled states, over all its element's atoms, and its marks are the means around their 10% and 90% points. Its count includes its share of the bonds, so a formally empty shell has one too.", "Energies are from the valence-band top, and states are counted down to −12 eV, or −17 for Cs 5p. A shell may have gaps between its marks, so its centre is a mean and needn't be a level. Weight in a distant band can pull a mark far out, and the centre too.", "The shares of the highest filled and the lowest empty state are means over any states that are degenerate with them. Those within 0.3 eV can differ, since a flatter band nearby can outweigh that state.", "The empty d shell of Cs isn't projected on, so the other atoms' shares take in part of that weight.", "These states are calculated without spin–orbit coupling, which would split Cs 5p.", "The remaining notes are on the crystal's structure and ground state.", "The gap in r²SCAN is typically 20 to 30% too narrow, by our tests."], "caution": "Some of these results are doubtful; see the notes after them.", "structure": {"cell": {"a": 13.828, "b": 6.298, "c": 5.297, "beta": 108.91}, "sites": [["Cs", "4i", 0.2795, 0, 0.8269], ["Mg", "2a", 0, 0, 0], ["Mg", "4h", 0, 0.2574, 0.5], ["H", "4i", 0.0802, 0, 0.4003], ["H", "4i", 0.4077, 0, 0.4991], ["H", "8j", 0.0743, 0.2088, 0.8704]], "relaxed_in": "r²SCAN", "starting_structure": "a calculated one from the Alexandria database"}, "values": {"filled_shells": {"Cs 5p": {"electrons_per_atom": 6.0, "centre_eV": -7.89, "lower_mark_eV": -8.4, "upper_mark_eV": -7.3}, "H 1s": {"electrons_per_atom": 1.7, "centre_eV": -1.5, "lower_mark_eV": -4.0, "upper_mark_eV": -0.3}}, "shares_within_0.3_eV_of_the_valence_band_top_percent": {"H 1s": 93, "the rest": 7}, "shares_within_0.3_eV_of_the_conduction_band_bottom_percent": {"H 1s": 4, "the rest": 96}, "shares_of_the_highest_filled_state_percent": {"H 1s": 94, "the rest": 6}, "shares_of_the_lowest_empty_state_percent": {"H 1s": 2, "the rest": 98}}, "ground_state": {"method": "r²SCAN", "program": "our DFT code", "energy_above_hull_meV_per_atom": 34, "magnetic_order": "none"}, "notes_on_the_results": {"notes": ["The highest energy at which Cs 5p holds most of the states is −7.47 eV, and the next band begins 2.10 eV above that.", "The rest of the states lies in shells that aren't named, such as most elements' outer s, or in no orbital, as between the atoms. At the conduction-band bottom it is so large that the named shells are a poor description. Most metals' empty p shells aren't projected on, so their neighbours' counts and shares take in part of that weight."]}, "run_times": {"this_property": ["Our DFT code, r²SCAN single point with density of states (13 atoms, 5×5×5 k-mesh, 1,100-point k-mesh for the density of states): 34 s on 16 vCPUs (Intel Xeon)."]}}